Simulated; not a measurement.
{"formula": "Y6SnAs2S3", "space_group": "C2/m", "property": "Bader charges", "method": {"name": "r²SCAN, with Bader's analysis of the density", "program": "our DFT code", "known_error": "In our tests on over 100 crystals, our DFT code's and VASP's mean charges of an element differed by 0.01 e in the median, and by about 0.3 e at most, in perchlorates, where our DFT code's match a calculation with all the electrons."}, "notes": ["Sites are numbered by element in the order of the structure's list, and are given only where an element's atoms differ by 0.05 e or more.", "A Bader charge is not an oxidation state: in a salt it's usually smaller, and in an alloy it also counts how the atoms share the space.", "Our own script averages the atoms' charges, and gives any maximum of the density on a bond between two like atoms of a non-metal or metalloid to those atoms.", "Electrons between the atoms, as in an electride, count as an atom's unless the density has a maximum there.", "The values leave out spin–orbit coupling."], "structure": {"cell": {"a": 17.739, "b": 4.071, "c": 8.148, "beta": 102.83}, "sites": [["Y", "4i", 0.168, 0, 0.5826], ["Y", "4i", 0.1706, 0, 0.0873], ["Y", "4i", 0.5002, 0, 0.2625], ["Sn", "2a", 0, 0, 0], ["As", "4i", 0.3325, 0, 0.6648], ["S", "2c", 0, 0, 0.5], ["S", "4i", 0.3327, 0, 0.1682]], "relaxed_in": "r²SCAN", "starting_structure": "a calculated one from the Alexandria database"}, "values": {"mean_charges_e": {"Y": 1.77, "Sn": -1.9, "As": -1.93, "S": -1.61}, "charges_of_unlike_sites_e": {"Y1": 1.8, "Y2": 1.77, "Y3": 1.72}, "mean_basin_volumes_Å3": {"Y": 15.9, "Sn": 38.0, "As": 33.1, "S": 29.2}}, "ground_state": {"method": "r²SCAN", "program": "our DFT code", "energy_above_hull_meV_per_atom": 44, "magnetic_order": "none"}, "run_times": {"this_property": ["Our DFT code, r²SCAN single point with Bader charges (12 atoms, 288 k-points): 15 s on 16 vCPUs (AMD EPYC)."]}}